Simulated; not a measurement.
{"formula": "LiTaO2", "space_group": "P6_3/mmc", "property": "relaxed structure and formation energy", "method": {"name": "r²SCAN", "program": "dft", "known_error": "On oxides and halides in our tests, it missed measured formation enthalpies by 0.07 eV per atom and volumes by 1% on average. Its competing phases and elements may have used any of our builds. Put on one zero, their energies agreed within 0.13 meV per atom in nine of ten, but about one magnetic run in fifty ended in another state."}, "notes": ["A learned potential took the relaxation's first steps, and DFT finished it. No distortion of lower symmetry was looked for, except any that an order of spins or orbitals brings, so the crystal may be unstable against one.", "The values with spin–orbit coupling rest on a further run, with no atom moved. All the others leave it out.", "The hull is built from a list of measured and predicted phases of these elements, in the same method. Most of those were relaxed by a learned potential and then loosely by DFT, which in a few left the potential's cell as it was.", "In our tests the cohesive energies of 22 transition metals missed by 0.4 eV per atom on average, and a compound carries its elements' errors in proportion.", "The formation energy is relative to bcc Li, bcc Ta and O₂ molecules.", "Our list of phases has no other structure of this formula, so none was compared.", "The gap in r²SCAN is typically 20 to 30% too narrow, by our tests.", "With spin–orbit coupling a gap in r²SCAN is usually too narrow, so it needn't be nearer the real one than the gap without."], "structure": {"cell": {"a": 2.891, "c": 10.48}, "sites": [["Li", "2a", 0, 0, 0], ["Ta", "2c", "1/3", "2/3", 0.25], ["O", "4f", "1/3", "2/3", 0.6227]], "relaxed_in": "r²SCAN", "before_relaxation": {"source": "a calculated one from the Alexandria database", "space_group": "P6_3/mmc", "cell": {"a": 2.917, "c": 10.619}, "sites": [["Li", "2a", 0, 0, 0], ["Ta", "2c", "1/3", "2/3", 0.25], ["O", "4f", "1/3", "2/3", 0.6234]]}}, "values": {"formation_energy_eV_per_atom": -2.586, "energy_above_hull_meV_per_atom": 0, "cohesive_energy_eV_per_atom": 6.39, "band_gap_eV": 2.13, "gap_is_direct": true, "least_direct_gap_eV": 2.13, "density_g_per_cm3": 9.63, "volume_Å3_per_atom": 9.48, "magnetic_order": "none", "formation_energy_with_spin_orbit_eV_per_atom": -2.58, "band_gap_with_spin_orbit_eV": 1.91, "least_direct_gap_with_spin_orbit_eV": 1.91, "dimensions_of_bonding": 3, "is_polar": false, "nearest_neighbours_Å": {"Li–O": 2.11, "Ta–O": 2.14}, "neighbours": {"Li": "6 O at 2.11 Å [LiO₆ octahedron, angles 87 to 93°]", "Ta": "6 O at 2.14 Å and 6 Ta at 2.89 Å [TaO₆ trigonal prism]", "O": "3 Li at 2.11 Å and 3 Ta at 2.14 Å"}, "shortest_distances_of_other_pairs_Å": {"Li–Li": 2.89, "Li–Ta": 3.11}, "lowest_mixture_of_other_formulas": [{"formula": "LiTaO3", "space_group": "R3c", "share_of_atoms": 0.5, "formation_energy_eV_per_atom": -2.946, "structure_is_from": "the Materials Project"}, {"formula": "Li3TaO4", "space_group": "C2/c", "share_of_atoms": 0.4, "formation_energy_eV_per_atom": -2.71, "structure_is_from": "the Materials Project"}, {"formula": "Ta", "space_group": "P-42_1m", "share_of_atoms": 0.1, "formation_energy_eV_per_atom": -0.01, "lies_below_the_elements_reference": true, "structure_is_from": "the Materials Project"}], "energy_above_that_mixture_meV_per_atom": -28}, "notes_on_the_results": {"notes": ["Through its 6 O, Li shares edges with 6 Li and 6 Ta, and corners with 6 Ta. Through its 6 O, Ta shares edges with 6 Li and 6 Ta, and corners with 6 Li.", "The relaxed crystal is itself among the listed phases, one built by analogy with a form of LiNbO₂.", "No moments survive from a start with parallel spins.", "The band gap is direct, at Γ."]}, "run_times": {"relaxation_and_ground_state": ["The learned potential PET-MAD, first guess at the structure, which DFT may not use (8 atoms): 21 s on 4 vCPUs (Intel Xeon).", "r²SCAN single point, 3 runs (8 atoms): from 3 s (192 k-points, spin-polarised) to 10 s (676 k-points) on 4 vCPUs, summing to 16 s.", "r²SCAN relaxation (8 atoms, 192 k-points, 6 steps): 4 s on 4 vCPUs (AMD EPYC).", "r²SCAN single point with band energies, 2 runs (8 atoms, 192 k-points): 3 s (bands at 11 k-points) and 10 s (bands at 78 k-points) on 4 vCPUs (Intel Xeon).", "r²SCAN+SOC single point with band energies, 2 runs (8 atoms, 98 k-points): 6 s (bands at 7 k-points) and 6 s (with a search for the band edges over many further k-points) on 4 vCPUs (Intel Xeon 6975P-C).", "Together these used 4.4 vCPU-minutes."]}}